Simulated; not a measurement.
{"formula": "NdPO4", "space_group": "P2_1/c", "property": "the elastic constants, and the bulk, shear and Young's moduli", "method": {"name": "small strains, starting from the crystal as relaxed in revPBE+D3", "program": "our DFT code", "run_in": "revPBE+D3", "as_run": ["Our DFT code strained the relaxed crystal, in revPBE+D3."], "in_general": "The cell is strained slightly along each independent direction, its atoms are relaxed, and the elastic constants are read from the stresses, in the ground state's own method and magnetic order. The moduli are Hill's means for a dense polycrystal at 0 K. They say how a perfect crystal gives at first, and nothing of when it yields or breaks. Our DFT code, VASP or ABINIT gives the forces and stresses, and our own scripts fit the constants to them. Outside our DFT code they also relax the atoms, and they correct VASP's stress for its cutoff.", "caveats": ["Our PAW files hold the 4f electrons of Nd in the core, as those of a trivalent ion, so its 4f moments and levels are left out unless a method treats that shell by name."]}, "notes": ["Our DFT code strained the relaxed crystal, in revPBE+D3."], "structure": {"cell": {"a": 6.43, "b": 6.995, "c": 8.175, "beta": 126.25}, "sites": [["Nd", "4e", 0.1825, 0.1572, 0.2816], ["P", "4e", 0.3114, 0.6618, 0.1978], ["O", "4e", 0.1194, 0.666, 0.6184], ["O", "4e", 0.1913, 0.5044, 0.2518], ["O", "4e", 0.3377, 0.6038, 0.0273], ["O", "4e", 0.409, 0.2108, 0.1225]], "relaxed_in": "revPBE+D3", "starting_structure": "a measured one from the Crystallography Open Database"}, "values": {"bulk_modulus_in_GPa": 117, "shear_modulus_in_GPa": 58, "Young's_modulus_in_GPa": 150}, "notes_on_the_results": {"notes": ["Elastic constants in GPa (atoms relaxed under strains of about 1%, x along a and y in the plane of a and b): C₁₁ = 248, C₁₂ = 65.9, C₁₃ = 70.2, C₂₂ = 220, C₂₃ = 70.3, C₃₃ = 188, C₄₄ = 54.4, C₅₅ = 48.8, C₆₆ = 50.6, C₁₅ = 0.3, C₂₅ = −18.3, C₃₅ = −14.9, C₄₆ = −13.6.", "A polycrystal, by Hill's mean: bulk modulus 117 GPa, shear modulus 58.1 GPa, Young's modulus 150 GPa, Poisson's ratio 0.29."]}, "run_times": {"this_calculation": ["Our DFT code, revPBE+D3 relaxation in a fixed cell for the elastic constants, 9 runs (24 atoms, 72 k-points): from 8 s (2 steps) to 49 s (6 steps) on 16 vCPUs, summing to 4.6 min."]}}